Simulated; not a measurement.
{"formula": "Ca2P2S6", "space_group": "P2_1/c", "property": "point defect", "of": {"defect": "Ca vacancy"}, "method": {"name": "r²SCAN supercell at one k-point, searched from several starting structures in PBEsol, corrected for its size, and set against HSE06's band edges", "program": "VASP 6.6.1, with our DFT code for the band edges and the permittivity, and pydefect 0.10.1 for the correction", "known_error": "This sort of defect wasn't checked systematically, but donors' levels deeper than 0.1 eV were 0.4 eV from measured ones on average, and anion vacancies' 0.6 eV; formation energies were 0.5 eV off for Schottky and Frenkel pairs, nearly all in halides, and a like calculation of neutral oxygen vacancies was 0.8 eV off."}, "notes": ["Charges from +4 to −2 were calculated, in a supercell of 60 atoms whose images lie 9.8 Å apart. There, at one mean-value k-point, away from Γ, VASP relaxed 25 defect structures with PBEsol, and then, with r²SCAN, the best at each charge that the defect held. A relaxation stops, often at its first step in the second functional, once it is predicted to gain under 4 meV more in the first or 8 meV in the second, and that gain is counted. One that runs out of steps may have up to 50 meV left. The size correction (after Kumagai and Oba) uses a static permittivity of 8.8 to 11.6 by axis.", "The remaining notes are on the crystal's structure and ground state.", "The gap in r²SCAN is typically 20 to 30% too narrow, by our tests."], "caution": "Some of these results are doubtful; see the notes after them.", "values": {"host_band_gap_eV": 4.22, "stable_charges": [0, -2], "further_charges_may_be_stable": true, "transition_levels": [{"charges": "0/-2", "above_valence_band_eV": 0.77, "below_conduction_band_eV": 3.45}], "formation_energy_with_fermi_level_at_valence_band_top_eV": {"0": 2.55, "-2": 4.09}, "formation_energy_with_fermi_level_in_mid_gap_eV": -0.13, "growth_for_these_energies": {"favours_the_defect": "most", "chemical_potentials_from_elements_at_0_K_eV": {"Ca": -5.45}, "in_equilibrium_with": ["solid P₂S₇ from the Materials Project", "solid P₄S₁₀ from the Materials Project"]}, "opposite_growth": {"chemical_potentials_from_elements_at_0_K_eV": {"Ca": -4.27}, "in_equilibrium_with": ["elemental P", "solid CaS from the Materials Project"], "adds_to_formation_energy_eV": 1.18}}, "structure": {"cell": {"a": 6.575, "b": 7.316, "c": 11.135, "beta": 124.07}, "sites": [["Ca", "4e", 0.2134, 0.1193, 0.2525], ["P", "4e", 0.1351, 0.6087, 0.0659], ["S", "4e", 0.0797, 0.1937, 0.9324], ["S", "4e", 0.2748, 0.6933, 0.9531], ["S", "4e", 0.3832, 0.0067, 0.7592]], "relaxed_in": "r²SCAN", "starting_structure": "a calculated one from the Materials Project"}, "ground_state": {"method": "r²SCAN", "program": "our DFT code", "energy_above_hull_meV_per_atom": 0, "magnetic_order": "none"}, "notes_on_the_results": {"notes": ["Aligned by the mean electrostatic potential, HSE06's valence-band top lies 0.41 eV below r²SCAN's, and its conduction-band bottom 0.27 eV above r²SCAN's, whose gap is 3.54 eV with the supercell's settings. Unless it is said below, a deep level stays put while those edges move, so its depth changes by that edge's shift.", "The level (0/−2) is where those two charges cross, but the charge −1 may be stable between them, since its hole might trap itself in so polar a crystal, and no distortion that would trap it was calculated. The charge of 0 may not be stable at all, since the state at a charge of −1 may lie lower.", "At a charge of 0, one S atom nearby moves 1.0 Å towards the site, and then has 1 P at 2.08 Å and 1 S at 2.14 Å. At a charge of +2, one S atom nearby moves 1.4 Å towards the site, and then has 1 P at 2.09 Å and 1 S at 2.14 Å, while one other S atom moves 1.2 Å. At a charge of −2, its 8 nearest S (at first 2.88 to 3.20 Å away) move about 0.05 Å outwards. At a charge of +4, one S atom nearby moves 1.5 Å towards the site, and then has 1 P at 2.08 Å and 1 S at 2.14 Å, while one other S atom moves 1.2 Å.", "At a charge of +2 the defect can capture an electron from the conduction-band bottom, which frees 3.58 eV. Its luminescence isn't settled, since its level (+2/+1) turns on whether one of its orbitals moves with a band edge, which is in doubt, so these numbers are only for information. The atoms then move, by 12.9 amu^½ Å in mass-weighted distance, and give 1.77 eV to phonons, so the emission peaks at 1.81 eV. Of that relaxation, 0.21 eV is the correction for the cell's size, mostly for the ions' polarisation beyond it. The motion and its forces are only those within the cell. By the forces that set off that motion, the phonons' mean energy is 26 meV, and so the Huang–Rhys factor is 68. That makes the band 0.51 eV wide at half its height in the cold, and 0.74 eV at 300 K. The two states' parabolas cross 0.47 eV up, which is the classical barrier to capture without light. Any error in HSE06's gap passes into these energies. This capture is at the level (+2/+1), 0.65 eV above the valence-band top and 3.58 eV below the conduction-band bottom. That isn't among the levels above, since the state at a charge of +1 misses being stable by 0.32 eV where it comes nearest. In that state, with one unpaired electron, one S atom nearby moves 1.0 Å towards the site, and then has 1 P at 2.09 Å and 1 S at 2.13 Å, while one other S atom moves 0.5 Å.", "These further numbers aren't settled. A state at a charge of −1 isn't counted, since a carrier might trap itself more deeply. If it is counted, then by r²SCAN's own states, at +4, +3, +2, +1, 0, −1 and −2, the metastable (−1/−2) lies 0.60 eV above the valence-band top. A carrier in a wide orbital is counted from its band edge there, and moves with it from r²SCAN to HSE06. The energy of so spread a hole depends on the cell. At its one k-point, the perfect crystal's highest filled level lies 0.04 eV below the valence-band top.", "At a charge of +4, but for the move of the valence-band top to HSE06's, holes are bound hardly more deeply than in the perfect crystal, if at all, and may lie on the host. So that charge isn't counted. At a charge of +2, but for the move of the valence-band top to HSE06's, holes are bound hardly more deeply than in the perfect crystal, if at all, and may lie on the host. So that charge isn't counted. Two or more of the vacancy's holes can bond the anions around it in many ways, and the search began from few of those. In our tests on cations' vacancies a wider one lowered some states by over 1 eV, and changed the stable charges of 25 of 38, mostly by adding a positive one low in the gap. So at the charges that hold that many holes the energy may be too high, and a stable charge or a level may be missing or wrong. Whether a charge more positive than 0 is stable isn't known, since that turns on an energy that this method can't give.", "These numbers aren't settled, and are only for information. With the Fermi level at the valence-band top, the formation energy came out at 1.55 eV at a charge of +4, 1.90 eV at +3, 1.90 eV at +2 and 2.55 eV at +1. Counted from the valence-band top, the runs put the level (+4/+2) at 0.18 eV and the level (+2/0) at 0.33 eV.", "With the Fermi level less than 2.18 eV below the conduction-band bottom its energy is below zero, so it would form until it had pushed the Fermi level back.", "Only the nearest neighbours are listed, so longer bonds may be left out. HSE06 often makes so wide a gap too narrow, by a few tenths of an eV or, in the widest, by over 2 eV, so levels may lie further from one edge or both than is given, and one just inside the true gap may be missed. The edges' error also passes into the formation energies of charged states, and of those with a shallow or localised carrier."]}, "run_times": {"this_property": ["Our DFT code, r²SCAN single point (20 atoms, 24 k-points): 10 s on 4 vCPUs (AMD EPYC).", "Our DFT code, HSE06 single point with band energies (20 atoms, 12 k-points, bands at 3 k-points): 85 s on 16 vCPUs (AMD EPYC).", "Our DFT code, r²SCAN single point with band energies (20 atoms, 54 k-points, bands at 4 k-points): 8 s on 16 vCPUs (AMD EPYC).", "Our DFT code, r²SCAN DFPT Γ-point phonons, permittivity and Born charges with their ground state (20 atoms, 24 k-points, further k-points of its own for the field's response): 45 s on 16 vCPUs (AMD EPYC).", "pydefect, finite-size charge corrections, 28 runs: 2 to 3 s each on 4 vCPUs (Intel Xeon), summing to 58 s.", "Its runs, timed or not, include those on the perfect crystal, and any on an element, but not those behind its hull of competing phases."]}}